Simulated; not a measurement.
{"material": "Nb on CdTe(001)", "family": "semiconductors under one contact", "design": {"semiconductor": "CdTe", "face": "(001)", "contact": "Nb"}, "name": "Nb on CdTe(001)", "semiconductor": "CdTe", "semiconductor_face": "(001)", "contact": "Nb", "contact_structure": "bcc", "contact_space_group": "Im-3m", "spin": "none, so any magnetic order is left out", "terminating_element": null, "segregated_element": null, "method": "Periodic cells of alternating semiconductor and contact, each with two interfaces and its own orientation of the contact, which takes the strain. The learned potential PET-MAD chose each cell's endings and arrangement. Our DFT code then relaxed all but the semiconductor's middle in r²SCAN (PAW, 480 eV). A barrier joins r²SCAN's Fermi level to the bulk's HSE06 band edges through the electrostatic potential in that middle, with spin–orbit coupling in the valence edge. It and the interface energy are means of the cell's two interfaces. The interface energy is against the bulk semiconductor and the strained contact, whose strain energy is the learned potential's, at the chemical potentials given, which are in the middle of any range that is left free, and against the pure element for any added atoms. That with no reservoir has each cell at the potentials that favour it least, of those that the two crystals allow. A relaxation has settled once its forces are under 0.12 eV/Å and the next step promises under 0.03 eV, or once they are under 0.35 eV/Å and two steps have gained under 0.03 eV.", "check_against_measurements": {"summary": "The calculated electron barriers were compared with 84 published values, for cleanly laid metals and a few silicides on 16 semiconductors, and their difference between two semiconductors under one contact was 0.42 eV off (root mean square), or 0.38 eV without two partly finished cases. Diamond, SiC, GaN and ZnO were then set aside, as their barriers had been 0.6 to 1.2 eV off in separate checks of changing the contact, and on the other eleven it was 0.30 eV off, against 0.58 eV for predicting none, with barriers that were 0.16 eV too low on average, and nearly 0.4 eV on ZnS, ZnTe and CdTe. The difference between two contacts on one III–V crystal was worse than predicting none, and so was that between two nitrides or other such compounds on Si or Ge. On Ge, counting a later comparison, six of the seven contacts that were calculated under 0.35 eV measure 0.49 to 0.60. The ordered alloys, InAs, GaSb, AlSb, AlP, BP, BAs, BeTe, CdSe, the polar faces of CdS, compound contacts on any of these but Si and Ge, hole barriers, interface energies and the effect of changing the face are unchecked.", "properties": {"electron barrier": {"bar": "missed, with an error in a change of 0.42 eV, against a bar of 0.40 and 1.50 for predicting no change, once two partly finished cases are counted", "least_change_taken_as_resolved": "0.45 eV"}}, "failed": {"a barrier's change between two contacts on one III–V crystal": "an error in a change of 0.22 eV, against a bar of 0.40 and 0.17 for predicting no change", "a barrier's change between two nitrides or other such compounds on Si or Ge": "an error in a change of 0.36 eV, against a bar of 0.40 and 0.26 for predicting no change"}}, "notes": ["every interface is clean and at 0 K; the search lets the outer 3 to 4 Å of each crystal mix, which for a reactive metal can take up most or all of the contact, as that may be only 11 Å thick", "the search is short and can miss the lowest arrangement, and the barriers have no image lowering or band bending", "the k-mesh is shifted to leave out the zone's centre, so states at a band's very edge aren't sampled; a negative barrier means that the Fermi level lies in the band, and its size is rough", "VASP supplied the band edges' small steps from the k-mesh to the true extrema, and the spin–orbit shift"], "caution": "Some of these results are doubtful; see the notes after them.", "electron_barrier_eV": 0.45, "hole_barrier_eV": 0.79, "hse06_band_gap_eV": 1.24, "interface_energy_J_per_m2": 0.47, "interface_energy_with_no_reservoir_J_per_m2": 0.91, "values_are": "means over the cells", "cells_without_a_result": 0, "barrier_standard_error_eV": 0.22, "barrier_standard_error_is": "from these cells' scatter", "chemical_potentials_against_the_elements_eV": {"Cd": -0.57, "Te": -0.57, "Nb": 0.0}, "cells": [{"contact_face": "(100)", "contact_strains_percent": [-0.7, -0.7], "area_angstrom2": 43.0, "formula": "Cd13Nb32Te18", "electron_barrier_eV": 0.23, "hole_barrier_eV": 1.02, "interface_energy_J_per_m2": 0.46, "rough_electron_barriers_at_the_semiconductors_upper_and_lower_faces_from_the_field_in_its_middle_eV": [0.52, -0.07], "k_mesh": [4, 4, 1], "largest_force_eV_per_angstrom": 0.068, "relaxation_settled": true, "thickest_mixed_layer_angstrom": 0.0, "contact_atoms": 32, "contact_atoms_over_3.6_angstrom_from_the_semiconductors": 17, "structure_from_the_learned_potential": {"lattice_angstrom": [[4.639, 4.639, 0.0], [-4.639, 4.639, 0.0], [2.507, -1.886, 38.432]], "species": ["Nb", "Nb", "Nb", "Nb", "Nb", "Nb", "Nb", "Nb", "Te", "Te", "Te", "Cd", "Cd", "Te", "Te", "Cd", "Cd", "Te", "Te", "Cd", "Cd", "Te", "Te", "Cd", "Cd", "Te", "Te", "Cd", "Cd", "Te", "Te", "Cd", "Cd", "Te", "Te", "Cd", "Te", "Te", "Te", "Nb", "Nb", "Nb", "Nb", "Nb", "Nb", "Nb", "Nb", "Nb", "Nb", "Nb", "Nb", "Nb", "Nb", "Nb", "Nb", "Nb", "Nb", "Nb", "Nb", "Nb", "Nb", "Nb", "Nb"], "cartesian_positions_angstrom": [[2.122, 4.214, -14.964], [-0.201, 1.896, -14.953], [-0.202, 6.535, -14.89], [-2.522, 4.219, -14.87], [-0.247, 8.918, -13.291], [-0.13, 4.161, -13.286], [2.177, 6.474, -13.285], [-2.586, 6.606, -13.273], [-0.209, 6.548, -11.858], [-2.504, 4.208, -11.651], [2.114, 4.238, -11.363], [-0.193, 1.848, -11.161], [0.374, 4.744, -8.887], [-0.009, 2.1, -8.283], [0.033, 7.323, -8.175], [-2.338, 2.326, -6.517], [2.41, 2.288, -6.534], [-2.32, 4.639, -4.92], [2.32, 4.639, -4.92], [4.639, 4.639, -3.28], [0.0, 4.639, -3.28], [0.0, 2.32, -1.64], [0.0, 6.959, -1.64], [2.32, 6.959, 0.0], [2.32, 2.32, 0.0], [-2.32, 4.639, 1.64], [2.32, 4.639, 1.64], [4.639, 4.639, 3.28], [0.0, 4.639, 3.28], [0.0, 2.32, 4.92], [0.0, 6.959, 4.92], [2.322, 6.957, 6.569], [2.322, 2.316, 6.562], [2.0, 4.63, 8.238], [-2.011, 4.642, 8.244], [-0.006, 9.268, 8.655], [4.614, 4.624, 11.848], [2.287, 2.314, 11.965], [-0.036, 4.628, 11.948], [-0.082, 2.288, 13.542], [2.312, 4.682, 13.545], [0.016, 6.969, 13.544], [-2.372, 4.587, 13.552], [2.287, 2.314, 15.104], [-0.033, 4.631, 15.143], [2.288, 6.949, 15.162], [4.607, 4.631, 15.173], [-0.041, 6.95, 16.79], [2.287, 4.623, 16.789], [-2.347, 4.643, 16.79], [-0.02, 2.316, 16.79], [2.293, 2.318, 18.505], [-0.025, 4.636, 18.503], [4.613, 4.638, 18.509], [2.295, 6.956, 18.509], [-0.021, 2.323, 20.162], [-2.34, 4.642, 20.155], [2.298, 4.641, 20.16], [-0.021, 6.961, 20.148], [2.314, 6.959, 21.874], [4.616, 4.656, 21.874], [-0.01, 4.637, 21.876], [2.292, 2.334, 21.876]]}, "structure_relaxed_in_r2scan": {"lattice_angstrom": [[4.639, 4.639, 0.0], [-4.639, 4.639, 0.0], [2.551, -1.877, 38.287]], "species": ["Nb", "Nb", "Nb", "Nb", "Nb", "Nb", "Nb", "Nb", "Te", "Te", "Te", "Cd", "Cd", "Te", "Te", "Cd", "Cd", "Te", "Te", "Cd", "Cd", "Te", "Te", "Cd", "Cd", "Te", "Te", "Cd", "Cd", "Te", "Te", "Cd", "Cd", "Te", "Te", "Cd", "Te", "Te", "Te", "Nb", "Nb", "Nb", "Nb", "Nb", "Nb", "Nb", "Nb", "Nb", "Nb", "Nb", "Nb", "Nb", "Nb", "Nb", "Nb", "Nb", "Nb", "Nb", "Nb", "Nb", "Nb", "Nb", "Nb"], "cartesian_positions_angstrom": [[2.084, 4.215, -14.941], [-0.239, 1.892, -14.879], [-0.24, 6.534, -14.899], [-2.562, 4.216, -14.888], [-0.274, 8.875, -13.303], [-0.215, 4.176, -13.315], [2.09, 6.501, -13.307], [-2.578, 6.565, -13.313], [-0.252, 6.526, -11.772], [-2.549, 4.208, -11.577], [2.056, 4.227, -11.457], [-0.234, 1.86, -11.299], [0.332, 4.766, -8.916], [-0.007, 2.115, -8.351], [0.04, 7.331, -8.119], [-2.302, 2.323, -6.544], [2.383, 2.289, -6.562], [-2.32, 4.639, -4.92], [2.32, 4.639, -4.92], [4.639, 4.639, -3.28], [0.0, 4.639, -3.28], [0.0, 2.32, -1.64], [0.0, 6.959, -1.64], [2.32, 6.959, 0.0], [2.32, 2.32, 0.0], [-2.32, 4.639, 1.64], [2.32, 4.639, 1.64], [4.639, 4.639, 3.28], [0.0, 4.639, 3.28], [0.0, 2.32, 4.92], [0.0, 6.959, 4.92], [2.32, 6.958, 6.577], [2.319, 2.319, 6.581], [2.017, 4.64, 8.243], [-2.024, 4.638, 8.245], [-0.004, 9.279, 8.719], [4.604, 4.631, 11.942], [2.287, 2.307, 11.981], [-0.033, 4.628, 11.976], [-0.07, 2.304, 13.605], [2.293, 4.672, 13.599], [0.011, 6.955, 13.593], [-2.36, 4.577, 13.594], [2.283, 2.304, 15.152], [-0.035, 4.625, 15.181], [2.284, 6.949, 15.213], [4.603, 4.626, 15.194], [-0.049, 6.938, 16.796], [2.277, 4.625, 16.788], [-2.355, 4.632, 16.8], [-0.026, 2.31, 16.806], [2.291, 2.32, 18.473], [-0.019, 4.637, 18.45], [4.597, 4.638, 18.467], [2.292, 6.958, 18.5], [-0.002, 2.332, 20.128], [-2.331, 4.653, 20.118], [2.309, 4.652, 20.101], [-0.019, 6.973, 20.114], [2.325, 6.985, 21.781], [4.637, 4.665, 21.786], [-0.003, 4.649, 21.778], [2.307, 2.331, 21.755]]}}, {"contact_face": "(110)", "contact_strains_percent": [5.4, -0.7], "area_angstrom2": 64.6, "formula": "Cd21Nb48Te26", "electron_barrier_eV": 0.67, "hole_barrier_eV": 0.57, "interface_energy_J_per_m2": 0.47, "depth_of_the_deepest_atom_whose_bonding_differs_from_the_bulks_angstrom": 3.4, "k_mesh": [4, 4, 1], "largest_force_eV_per_angstrom": 0.066, "relaxation_settled": true, "thickest_mixed_layer_angstrom": 0.0, "contact_atoms": 48, "contact_atoms_over_3.6_angstrom_from_the_semiconductors": 32, "structure_from_the_learned_potential": {"lattice_angstrom": [[4.639, 4.639, 0.0], [-9.278, 4.639, 0.0], [1.143, -0.213, 38.49]], "species": ["Nb", "Nb", "Nb", "Nb", "Nb", "Nb", "Nb", "Nb", "Nb", "Nb", "Nb", "Nb", "Nb", "Nb", "Nb", "Nb", "Te", "Te", "Te", "Te", "Cd", "Cd", "Cd", "Te", "Te", "Te", "Cd", "Cd", "Cd", "Te", "Te", "Te", "Cd", "Cd", "Cd", "Te", "Te", "Te", "Cd", "Cd", "Cd", "Te", "Te", "Te", "Cd", "Cd", "Cd", "Te", "Te", "Te", "Cd", "Cd", "Cd", "Te", "Te", "Te", "Cd", "Cd", "Cd", "Te", "Te", "Te", "Te", "Nb", "Nb", "Nb", "Nb", "Nb", "Nb", "Nb", "Nb", "Nb", "Nb", "Nb", "Nb", "Nb", "Nb", "Nb", "Nb", "Nb", "Nb", "Nb", "Nb", "Nb", "Nb", "Nb", "Nb", "Nb", "Nb", "Nb", "Nb", "Nb", "Nb", "Nb", "Nb"], "cartesian_positions_angstrom": [[-5.75, 6.088, -15.948], [-3.434, 8.405, -15.946], [-2.278, 2.61, -15.791], [0.054, 4.938, -15.792], [0.623, 2.035, -15.822], [-5.168, 3.184, -15.809], [-2.835, 5.494, -15.79], [2.936, 4.368, -15.785], [-6.92, 4.939, -13.745], [-4.586, 7.249, -13.739], [-1.052, 3.723, -13.634], [1.163, 6.154, -13.568], [1.824, 3.174, -13.454], [-0.504, 0.856, -13.457], [-4.045, 4.375, -13.449], [-1.706, 6.69, -13.433], [-5.77, 6.091, -11.558], [-3.393, 8.385, -11.541], [-2.197, 4.825, -11.289], [2.317, 5.006, -11.249], [0.06, 2.743, -11.047], [-4.604, 2.672, -10.958], [-4.714, 9.076, -8.798], [0.046, 2.44, -8.219], [-0.026, 6.657, -8.26], [-4.606, 6.499, -8.082], [-2.436, 2.371, -6.623], [-2.252, 6.976, -6.579], [2.406, 2.324, -6.505], [-2.32, 4.639, -4.92], [-6.959, 4.639, -4.92], [2.32, 4.639, -4.92], [0.0, 0.0, -3.28], [0.0, 4.639, -3.28], [-4.639, 4.639, -3.28], [0.0, 2.32, -1.64], [0.0, 6.959, -1.64], [-4.639, 6.959, -1.64], [-2.32, 6.959, 0.0], [2.32, 2.32, 0.0], [-2.32, 2.32, 0.0], [-6.959, 4.639, 1.64], [2.32, 4.639, 1.64], [-2.32, 4.639, 1.64], [0.0, 4.639, 3.28], [-4.639, 4.639, 3.28], [0.0, 0.0, 3.28], [0.0, 6.959, 4.92], [-4.639, 6.959, 4.92], [0.0, 2.32, 4.92], [2.316, 2.227, 6.543], [-2.339, 2.191, 6.504], [-2.365, 7.037, 6.645], [2.707, 4.56, 8.089], [-6.539, 4.685, 8.227], [-2.541, 4.548, 8.225], [0.113, 4.487, 8.786], [-6.636, 5.201, 10.948], [-3.262, 4.575, 10.995], [-4.384, 7.624, 11.263], [-0.9, 6.657, 11.321], [0.655, 2.982, 11.421], [-2.193, 1.329, 11.465], [-7.011, 3.493, 13.377], [-3.955, 2.958, 13.425], [-4.67, 5.8, 13.441], [1.151, 4.752, 13.556], [3.972, 4.226, 13.572], [-1.74, 5.245, 13.598], [-7.454, 6.374, 13.629], [-1.057, 2.447, 13.644], [-3.477, 7.011, 15.73], [-5.782, 4.673, 15.754], [-0.579, 6.47, 15.775], [2.934, 2.96, 15.821], [-2.906, 4.126, 15.836], [0.607, 0.633, 15.832], [-2.314, 1.243, 15.872], [0.04, 3.574, 15.902], [-4.051, 2.97, 18.078], [-1.142, 2.394, 18.123], [-1.721, 5.296, 18.1], [-6.942, 3.542, 18.037], [1.771, 1.802, 18.083], [1.177, 4.714, 18.115], [-4.609, 5.867, 18.046], [4.079, 4.128, 18.081], [-2.863, 4.131, 20.395], [0.029, 3.548, 20.417], [-0.554, 6.441, 20.392], [-5.776, 4.712, 20.332], [2.922, 2.983, 20.396], [-2.297, 1.238, 20.424], [-3.457, 7.032, 20.332], [0.594, 0.655, 20.396]]}, "structure_relaxed_in_r2scan": {"lattice_angstrom": [[4.639, 4.639, 0.0], [-9.278, 4.639, 0.0], [1.258, -0.223, 38.412]], "species": ["Nb", "Nb", "Nb", "Nb", "Nb", "Nb", "Nb", "Nb", "Nb", "Nb", "Nb", "Nb", "Nb", "Nb", "Nb", "Nb", "Te", "Te", "Te", "Te", "Cd", "Cd", "Cd", "Te", "Te", "Te", "Cd", "Cd", "Cd", "Te", "Te", "Te", "Cd", "Cd", "Cd", "Te", "Te", "Te", "Cd", "Cd", "Cd", "Te", "Te", "Te", "Cd", "Cd", "Cd", "Te", "Te", "Te", "Cd", "Cd", "Cd", "Te", "Te", "Te", "Cd", "Cd", "Cd", "Te", "Te", "Te", "Te", "Nb", "Nb", "Nb", "Nb", "Nb", "Nb", "Nb", "Nb", "Nb", "Nb", "Nb", "Nb", "Nb", "Nb", "Nb", "Nb", "Nb", "Nb", "Nb", "Nb", "Nb", "Nb", "Nb", "Nb", "Nb", "Nb", "Nb", "Nb", "Nb", "Nb", "Nb", "Nb"], "cartesian_positions_angstrom": [[-5.751, 6.09, -15.934], [-3.433, 8.42, -15.932], [-2.279, 2.616, -15.84], [0.046, 4.937, -15.84], [0.642, 2.022, -15.856], [-5.188, 3.204, -15.853], [-2.855, 5.519, -15.835], [2.949, 4.348, -15.834], [-6.918, 4.936, -13.733], [-4.592, 7.248, -13.726], [-1.054, 3.741, -13.649], [1.135, 6.15, -13.591], [1.809, 3.173, -13.514], [-0.485, 0.867, -13.517], [-4.068, 4.358, -13.527], [-1.699, 6.698, -13.495], [-5.822, 6.136, -11.555], [-3.393, 8.387, -11.546], [-2.234, 4.818, -11.346], [2.323, 5.035, -11.316], [0.063, 2.711, -11.07], [-4.621, 2.674, -10.988], [-4.632, 9.071, -8.694], [0.052, 2.454, -8.228], [-0.032, 6.614, -8.278], [-4.596, 6.473, -8.077], [-2.452, 2.374, -6.632], [-2.246, 6.976, -6.578], [2.426, 2.327, -6.5], [-2.32, 4.639, -4.92], [-6.959, 4.639, -4.92], [2.32, 4.639, -4.92], [0.0, 0.0, -3.28], [0.0, 4.639, -3.28], [-4.639, 4.639, -3.28], [0.0, 2.32, -1.64], [0.0, 6.959, -1.64], [-4.639, 6.959, -1.64], [-2.32, 6.959, 0.0], [2.32, 2.32, 0.0], [-2.32, 2.32, 0.0], [-6.959, 4.639, 1.64], [2.32, 4.639, 1.64], [-2.32, 4.639, 1.64], [0.0, 4.639, 3.28], [-4.639, 4.639, 3.28], [0.0, 0.0, 3.28], [0.0, 6.959, 4.92], [-4.639, 6.959, 4.92], [0.0, 2.32, 4.92], [2.312, 2.227, 6.568], [-2.337, 2.204, 6.503], [-2.38, 7.091, 6.641], [2.678, 4.583, 8.099], [-6.784, 4.68, 8.321], [-2.611, 4.586, 8.226], [0.058, 4.527, 8.644], [-7.807, 4.753, 10.961], [-3.282, 4.655, 11.034], [-5.353, 7.046, 11.321], [-1.04, 7.029, 11.352], [0.347, 3.438, 11.524], [-2.151, 1.325, 11.547], [-6.775, 3.644, 13.61], [-3.835, 2.966, 13.522], [-4.389, 5.8, 13.62], [1.367, 4.734, 13.716], [4.272, 4.24, 13.505], [-1.529, 5.237, 13.534], [-7.31, 6.474, 13.47], [-0.95, 2.433, 13.708], [-3.298, 7.037, 15.825], [-5.617, 4.706, 15.853], [-0.394, 6.443, 15.841], [3.086, 2.987, 15.819], [-2.697, 4.122, 15.856], [0.749, 0.669, 15.836], [-2.135, 1.245, 15.925], [0.198, 3.55, 15.922], [-3.899, 2.971, 18.051], [-0.993, 2.379, 18.081], [-1.566, 5.287, 18.06], [-6.824, 3.54, 18.026], [1.898, 1.796, 18.041], [1.327, 4.702, 18.078], [-4.47, 5.864, 18.021], [4.202, 4.114, 18.052], [-2.738, 4.13, 20.355], [0.158, 3.538, 20.379], [-0.444, 6.451, 20.354], [-5.651, 4.71, 20.326], [3.054, 2.958, 20.352], [-2.187, 1.238, 20.395], [-3.335, 7.024, 20.332], [0.713, 0.646, 20.359]]}}], "notes_on_the_results": {"notes": ["in cells 1 and 2 the two interfaces together are rich in the semiconductor's anions, as the search could choose among a face's endings and add atoms; a real contact with fewer to draw on could have another barrier", "at electron barriers under 0.12 eV the Fermi level is inside r²SCAN's own conduction band, whose electrons may hold the barrier up", "the search could add or remove atoms at the chemical potentials given, as if from a reservoir, and the interface energy includes what that gained; had the two crystals been their only source, with pure elements left over, the same cells would give 0.91 J/m², or less if those elements reacted in turn", "the calculated gap is 0.2 to 0.4 eV narrower than the measured one"]}, "run_times": ["structure search with the learned potential PET-MAD, 2 runs (63 to 95 atoms): 361 to 472 s each on 16 vCPUs (AMD EPYC).", "r²SCAN relaxation in our DFT code, 2 runs (63 to 95 atoms): 89 to 263 s each on 16 vCPUs (AMD EPYC, Intel Xeon).", "r²SCAN single point in our DFT code (63 atoms): 255 s on 16 vCPUs (Intel Xeon).", "r²SCAN single point in our DFT code (95 atoms): 253 s on 16 vCPUs (Intel Xeon)."]}